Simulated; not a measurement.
{"formula": "Tb9Sb5O5", "space_group": "P4/n", "property": "Mössbauer parameters", "of": {"nucleus": "121Sb"}, "method": {"name": "r²SCAN", "program": "our DFT code", "known_error": "In our tests its isomer shifts missed 16 measured ones by 0.5 mm/s on average, and its quadrupole couplings missed 83 measured ones of various elements, three of them Sb's, by 10% in the median."}, "notes": ["The parameters are for atoms at rest. Velocities are for the γ ray of 37.13 keV. The coupling is eQVzz, for the ground level's tabulated quadrupole moment Q of −543 mb (Stone, IAEA, INDC(NDS)-0833, 2021). A site's number counts its element's sites in the structure's order.", "The isomer shift is against InSb, from the density at the nucleus by a straight line that is fitted to the measured shifts of 16 sites. In our tests that line put InSb itself at +0.47 mm/s, and not at zero. How well it ranks similar crystals hasn't been tested. Any hyperfine field from the 4f moments of Tb is left out.", "Spin–orbit coupling is left out, which can move the gradients at and beside Sb. In our tests it moved some heavy elements' by next to nothing, and Bi's in Bi₂Se₃ by over half.", "The remaining notes are on the crystal's structure and ground state.", "Tb is calculated as trivalent, with its 4f electrons held in the core, so their moment and levels are left out. Its PAW file is pslibrary's, regenerated with an added f projector that was set by agreement with VASP.", "The ground state's values with spin–orbit coupling are our DFT code's without it, plus the changes that VASP finds in r²SCAN, since our DFT code can't add it with our PAW files that hold 4f electrons in the core."], "caution": "Some of these results are doubtful; see the notes after them.", "structure": {"origin_choice": 2, "cell": {"a": 9.878, "c": 8.888}, "sites": [["Tb", "2c", 0.25, 0.25, 0.172], ["Tb", "8g", 0.0241, 0.1674, 0.5015], ["Tb", "8g", 0.0449, 0.6461, 0.1587], ["Sb", "2c", 0.25, 0.25, 0.8186], ["Sb", "8g", 0.0542, 0.6541, 0.8017], ["O", "2c", 0.25, 0.25, 0.4353], ["O", "8g", 0.0246, 0.6298, 0.413]], "relaxed_in": "r²SCAN", "starting_structure": "a measured one from the Crystallography Open Database"}, "values": {"sites": {"Sb1": {"isomer_shift_mm_per_s": 1.55, "quadrupole_coupling_mm_per_s": 0.13}, "Sb2": {"isomer_shift_mm_per_s": 1.69, "quadrupole_coupling_mm_per_s": -1.29, "Vzz_1e21_V_per_m2": 2.94, "asymmetry": 0.38, "Vzz_axis": "at 83° to its shortest bond (to Tb)"}}, "mean_isomer_shift_mm_per_s": 1.66}, "ground_state": {"method": "r²SCAN", "program": "our DFT code", "energy_above_hull_meV_per_atom": 0, "magnetic_order_without_4f_moments": "none"}, "notes_on_the_results": {"notes": ["At Sb1, a coarser mesh of k-points changes the quadrupole coupling by 0.07 mm/s.", "So its gradient, in 10²¹ V/m², isn't given as a value: Vzz = −0.30 along c (along its bonds to O and Tb) and η = 0.", "At Sb2, a coarser mesh of k-points changes the quadrupole coupling by 0.07 mm/s.", "By Löwdin's projections, Sb1's valence shell holds 1.53 s and 3.99 p electrons, of which the p orbital along the axis of Vzz holds 1.35 electrons, and the two across it 1.32 each on average; Sb2's valence shell holds 1.53 s and 4.02 p electrons, of which the p orbital along the axis of Vzz holds 1.32 electrons, and the two across it 1.35 each on average. These counts move charge from anions to cations, so they compare only between sites with like neighbours, and to about 0.03 electron. In our tests an imbalance of under 0.2 electron followed the gradient poorly. In a few test crystals an s electron was worth about −19 mm/s of shift, and a p electron +1."]}, "run_times": {"this_property": ["Our DFT code, r²SCAN single point with electric field gradients, 2 runs (38 atoms): 38 s (128 k-points) and 40 s (72 k-points) on 16 vCPUs.", "Our DFT code, r²SCAN single point (38 atoms, 108 k-points): 50 s on 16 vCPUs (AMD EPYC).", "Together these used 34 vCPU-minutes."]}}